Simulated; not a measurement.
{"formula": "TlUO3Cl", "space_group": "P2_1/m", "property": "orbital make-up of the electronic states", "method": {"name": "r²SCAN+rVV10, with Löwdin's projections of the states", "program": "our DFT code", "known_error": "In our tests on 61 crystals, our DFT code and VASP agreed within 0.05 eV on a centre and 1 point on a share nine times in ten, but another choice of orbitals often changes a share by 10 to 60% of itself, and typically moves a centre by 0.1 eV, or by 0.3 for an early metal's d and 0.7 for a metal's p."}, "notes": ["Our DFT code projects the states on free atoms' orbitals, made orthogonal by Löwdin's method, and our own script averages over energy, so counts and shares are approximate.", "A shell's centre is the mean energy of the middle 80% of its filled states, over all its element's atoms, and its marks are the means around their 10% and 90% points. Its count includes its share of the bonds, so a formally empty shell has one too.", "What a shell has below the lowest energy that is counted, as in the 2s bands of N, O and F, is left out, so its count can be short.", "Energies are from the valence-band top, and states are counted down to −12 eV, or −17 for Tl 6s. A shell may have gaps between its marks, so its centre is a mean and needn't be a level. Weight in a distant band can pull a mark far out, and the centre too.", "In reality the 5f states of U are much changed by spin–orbit coupling and by correlation, which are left out, so their figures are only a rough guide.", "The shares of the highest filled and the lowest empty state are means over any states that are degenerate with them. Those within 0.3 eV can differ, since a flatter band nearby can outweigh that state.", "The rest of the states lies in shells that aren't named, such as most elements' outer s, or in no orbital, as between the atoms. Most metals' empty p shells aren't projected on, so their neighbours' counts and shares take in part of that weight.", "The d shell of U is wide enough to take in part of the neighbours' states, so its weight in the filled states can be too high.", "These states are calculated without spin–orbit coupling, which would split Tl 6p.", "The remaining notes are on the crystal's structure and ground state.", "Where empty 5f levels set the gap, that in r²SCAN+rVV10 can be far narrower than a hybrid functional's, and we haven't tested it against measurement.", "With spin–orbit coupling a gap in r²SCAN+rVV10 is usually too narrow, so it needn't be nearer the real one than the gap without."], "values": {"filled_shells": {"Tl 6s": {"electrons_per_atom": 1.9, "centre_eV": -2.69, "lower_mark_eV": -4.9, "upper_mark_eV": -0.6}, "Tl 6p": {"electrons_per_atom": 0.5, "centre_eV": -2.98, "lower_mark_eV": -4.5, "upper_mark_eV": -1.5}, "U 6d": {"electrons_per_atom": 1.7, "centre_eV": -3.68, "lower_mark_eV": -4.8, "upper_mark_eV": -2.4}, "U 5f": {"electrons_per_atom": 2.6, "centre_eV": -2.15, "lower_mark_eV": -3.6, "upper_mark_eV": -0.7}, "O 2p": {"electrons_per_atom": 4.4, "centre_eV": -2.76, "lower_mark_eV": -4.4, "upper_mark_eV": -1.0}, "Cl 3p": {"electrons_per_atom": 5.4, "centre_eV": -1.95, "lower_mark_eV": -3.4, "upper_mark_eV": -0.9}}, "shares_within_0.3_eV_of_the_valence_band_top_percent": {"O 2p": 58, "U 5f": 21, "Tl 6s": 10, "Cl 3p": 4, "the rest": 8}, "shares_within_0.3_eV_of_the_conduction_band_bottom_percent": {"U 5f": 97, "Cl 3p": 1, "O 2p": 1}, "shares_of_the_highest_filled_state_percent": {"O 2p": 53, "U 5f": 21, "Tl 6s": 12, "Cl 3p": 7, "the rest": 7}, "shares_of_the_lowest_empty_state_percent": {"U 5f": 99}}, "structure": {"cell": {"a": 7.295, "b": 4.083, "c": 8.34, "beta": 104.4}, "sites": [["Tl", "2e", 0.1439, 0.25, 0.2434], ["U", "2e", 0.3765, 0.25, 0.8196], ["O", "2e", 0.1547, 0.25, 0.8859], ["O", "2e", 0.5531, 0.25, 0.0867], ["O", "2e", 0.588, 0.25, 0.7411], ["Cl", "2e", 0.7911, 0.25, 0.4274]], "relaxed_in": "r²SCAN+rVV10", "starting_structure": "a calculated one, made by putting other elements into a structure from the Materials Project or the Crystallography Open Database and relaxing it with the learned potential PET-OMat"}, "ground_state": {"method": "r²SCAN+rVV10", "program": "our DFT code", "energy_above_hull_meV_per_atom": 14, "magnetic_order": "none"}, "run_times": {"this_property": ["Our DFT code, r²SCAN+rVV10 single point with density of states (12 atoms, 72 k-points, 784-point k-mesh for the density of states): 20 s on 16 vCPUs (AMD EPYC)."]}}